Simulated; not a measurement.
{"material": "Al0.83Sc0.17N with La on 4.17% of the cation sites, stress-free", "wanted": "its permittivity, stiffness and piezoelectric constants", "series": ["Wurtzites with 2 La on cation sites, in a cell of 48 formula units, stress-free: the host changes", "Al0.83Sc0.17N with 2 X on cation sites, in a cell of 48 formula units, stress-free: the element X changes", "Al0.83Sc0.17N with n La on cation sites, in a cell of 48 formula units, stress-free: the number n changes"], "method": "Plane-wave PAW DFT in our DFT code, at 0 K, in a neutral periodic cell of 48 formula units, Al38Sc8La2N48, with a smooth cutoff centred at 570 eV (510 in HSE06). Structures were searched with the learned potential PET-MAD, and relaxed on the forces of r²SCAN+rVV10. The cations are in one fixed quasi-random arrangement. The cell's a and c are relaxed, and it keeps its hexagonal shape. Values in r²SCAN, PBEsol, LDA and HSE06 are each relaxed again in that functional, on its own lattice. Gaps are between the last filled and the first empty level on four k-points that include Γ, after a search for lower electronic states. Optical permittivities and Born charges are by perturbation theory, on k-points that our DFT code refines. The ions' harmonic response, the stiffness and the Berry phases are by finite differences on the k-point (¼, ¼, ¼), and in HSE06 on those four points.", "definitions": "Permittivities are relative and at fixed strain, stiffnesses are at fixed field, and piezoelectric constants are the proper ones. All are those of one domain, with no part from moving walls, hopping defects or a change of phase. Axis 3 is c, from a cation to the anion that it bonds along c, and the tensors are averaged about it. d33f = e33/C33 and e31f = e31 − e33·C13/C33 are a clamped film's, kt² = e33²/(e33² + ε₀·ε33·C33), and the sound speed is the longitudinal one at open circuit. The effective polar frequency is that at which one vibration with all the Born charges' strength would give the ions' part of the permittivity. The shifts are means along axis 3, for a field or a strain along it, and linearity is tested only there. Coordinations are Hoppe's effective ones.", "known_errors": ["Mean errors of r²SCAN+rVV10 against measurements at room temperature, with marks that were set beforehand: undoped wurtzites' stiffness, 5% on 15 values (mark 10%); undoped wurtzites' piezoelectric constants, 17% on 6 values (mark 20%); undoped wurtzites' static permittivity, 8% on 5 values (mark 15%); AlScN's stiffness, 5% on 14 values (mark 10%) and 8% on 6 changes with doping (mark 50%); AlScN's piezoelectric constants e, 10% on 11 values (mark 20%) and 22% on 2 changes with doping (mark 50%); AlScN's piezoelectric constants d, 13% on 7 values (mark 30%); d33 in wurtzite alloys other than AlScN, 57% on 4 values (mark 30%), which misses; their gain in d33, 37% on 6 changes with doping (mark 50%); AlN alloys' coupling, 36% on 7 values (mark 30%) and 65% on 2 changes with doping (mark 50%), which misses; AlN alloys' sound speed, 6% on 5 values (mark 7%) and 20% on 3 changes with doping (mark 50%); AlN alloys' static permittivity, 19% on 8 values (mark 20%); wurtzites' optical permittivity, 12% on 11 values (mark 10%) and 37% on 5 changes with doping (mark 50%), which misses.", "For AlN and its alloys alone, the sizes were off by these amounts: static permittivity −35 to +15% (9 values); constants e −13 to +24% (14 values); constants d −22 to +28% (9 values); coupling −4 to +94% (7 values); stiffness −16 to +14% (19 values); optical permittivity −6 to −3% (3 values).", "Most alloys' measured values are films' or resonators', and laboratories differ by up to about half, so that error may not all be the method's. Strained films, GaN's piezoelectric constants and hosts other than AlN, GaN and ZnO weren't checked against measurements.", "Against denser k-meshes, in three alloys, the semilocal permittivities, stiffnesses and e33 moved by 0.2% at most, and the shears' e by under 2%.", "In 8 polar cells VASP, along our DFT code's patterns of shifts, differed on average by 12.6% in the ions' part of ε33, 1.2% in e33 and 0.3% in C33.", "In 12 nitride alloys, the standard deviation between two or three quasi-random arrangements was 0 to 8% in e33, 1 to 12% in d33f and 0 to 5% in ε33."], "phases": {"wurtzite": {"static_permittivity_33": {"r²SCAN+rVV10": 11.73, "r²SCAN": 11.78, "PBEsol": 12.56, "LDA": 12.29, "HSE06": 11.61}, "static_permittivity_11": {"r²SCAN+rVV10": 9.51, "r²SCAN": 9.54, "PBEsol": 10.08, "LDA": 9.89, "HSE06": 9.31}, "optical_permittivity_33": {"r²SCAN+rVV10": 4.99, "r²SCAN": 4.97, "PBEsol": 5.46, "LDA": 5.39, "HSE06": 4.79}, "optical_permittivity_11": {"r²SCAN+rVV10": 4.86, "r²SCAN": 4.84, "PBEsol": 5.3, "LDA": 5.24, "HSE06": 4.66}, "e33_C_per_m2": {"r²SCAN+rVV10": 1.81, "r²SCAN": 1.74, "PBEsol": 1.92, "LDA": 2.01, "HSE06": 1.82}, "e31_C_per_m2": {"r²SCAN+rVV10": -0.65, "r²SCAN": -0.63, "PBEsol": -0.68, "LDA": -0.71, "HSE06": -0.65}, "e15_C_per_m2": {"r²SCAN+rVV10": -0.39, "r²SCAN": -0.37, "PBEsol": -0.4, "LDA": -0.42, "HSE06": -0.37}, "d33_pm_per_V": {"r²SCAN+rVV10": 9.8, "r²SCAN": 9.3, "PBEsol": 12.0, "LDA": 12.3, "HSE06": 10.0}, "d31_pm_per_V": {"r²SCAN+rVV10": -4.0, "r²SCAN": -3.8, "PBEsol": -4.8, "LDA": -4.9, "HSE06": -4.0}, "d15_pm_per_V": {"r²SCAN+rVV10": -4.1, "r²SCAN": -3.9, "PBEsol": -4.6, "LDA": -4.7, "HSE06": -3.9}, "d33f_pm_per_V": {"r²SCAN+rVV10": 6.41, "r²SCAN": 6.15, "PBEsol": 7.48, "LDA": 7.59, "HSE06": 6.54}, "e31f_C_per_m2": {"r²SCAN+rVV10": -1.42, "r²SCAN": -1.35, "PBEsol": -1.57, "LDA": -1.67, "HSE06": -1.44}, "thickness_coupling_kt2_percent": {"r²SCAN+rVV10": 10.0, "r²SCAN": 9.3, "PBEsol": 11.4, "LDA": 12.3, "HSE06": 10.4}, "C33_GPa": {"r²SCAN+rVV10": 282, "r²SCAN": 283, "PBEsol": 256, "LDA": 266, "HSE06": 279}, "C11_GPa": {"r²SCAN+rVV10": 319, "r²SCAN": 319, "PBEsol": 299, "LDA": 313, "HSE06": 321}, "C12_GPa": {"r²SCAN+rVV10": 142, "r²SCAN": 138, "PBEsol": 138, "LDA": 146, "HSE06": 140}, "C13_GPa": {"r²SCAN+rVV10": 121, "r²SCAN": 118, "PBEsol": 119, "LDA": 126, "HSE06": 121}, "C44_GPa": {"r²SCAN+rVV10": 95, "r²SCAN": 95, "PBEsol": 87, "LDA": 90, "HSE06": 96}, "sound_speed_along_c_km_per_s": {"r²SCAN+rVV10": 9.37, "r²SCAN": 9.37, "PBEsol": 9.02, "LDA": 9.12, "HSE06": 9.34}, "gap_eV": {"r²SCAN+rVV10": 3.54, "r²SCAN": 3.56, "PBEsol": 3.04, "LDA": 3.08, "HSE06": 4.43}, "lattice_constants_A": {"r²SCAN+rVV10": [3.212, 5.068], "r²SCAN": [3.216, 5.078], "PBEsol": [3.219, 5.063], "LDA": [3.194, 5.02], "HSE06": [3.215, 5.063]}, "what_explains_them_in_r²SCAN+rVV10": {"c_over_a": 1.578, "mean_u": 0.3863, "least_and_most_buckling_of_a_column_A": [0.2, 0.68], "volume_per_cation_site_A3": 22.64, "density_g_per_cm3": 3.567, "by_element": {"Al": {"coordination": 4.0, "bond_A": 1.906, "bader_charge_e": 2.49, "born_charge_11_33_e": [2.6, 2.71], "shift_against_N_pm_per_MV_per_cm": 0.25, "shift_against_N_pm_per_percent_of_strain": 0.91}, "La": {"coordination": 4.0, "bond_A": 2.3, "bader_charge_e": 1.78, "born_charge_11_33_e": [3.76, 3.92], "shift_against_N_pm_per_MV_per_cm": 0.31, "shift_against_N_pm_per_percent_of_strain": 1.63}, "Sc": {"coordination": 4.0, "bond_A": 2.072, "bader_charge_e": 1.88, "born_charge_11_33_e": [3.06, 3.22], "shift_against_N_pm_per_MV_per_cm": 0.43, "shift_against_N_pm_per_percent_of_strain": 2.11}, "N": {"coordination": 3.7, "bond_A": 1.925, "bader_charge_e": -2.36, "born_charge_11_33_e": [-2.72, -2.85]}}, "largest_shear_stress_that_the_held_shape_leaves_GPa": 0.5, "effective_polar_frequency_11_33_per_cm": [601, 521], "ions'_part_of_the_permittivity_33": {"linear": 6.74, "between fields of ±1 MV/cm": 6.73}, "with_the_ions_clamped": {"e33_C_per_m2": -0.54, "C33_GPa": 400}, "ions'_part_of_e33_C_per_m2": {"linear": 2.35, "between strains of ±0.5%": 2.35}}}}, "changes": {"from": "AlN with Sc on 16.7% of the cation sites, stress-free", "the wurtzite phase's static permittivity along c": {"r²SCAN+rVV10": 0.81, "r²SCAN": 0.84, "PBEsol": 0.9, "LDA": 0.88, "HSE06": 0.75, "methods_agree_on_the_sign": "yes"}, "the wurtzite phase's e33, in C/m²": {"r²SCAN+rVV10": -0.18, "r²SCAN": -0.18, "PBEsol": -0.16, "LDA": -0.17, "HSE06": -0.19, "methods_agree_on_the_sign": "yes"}, "the wurtzite phase's d33 with its plane clamped, in pm/V": {"r²SCAN+rVV10": -0.57, "r²SCAN": -0.56, "PBEsol": -0.51, "LDA": -0.51, "HSE06": -0.57, "methods_agree_on_the_sign": "yes"}, "the wurtzite phase's thickness coupling kt², in %": {"r²SCAN+rVV10": -2.6, "r²SCAN": -2.5, "PBEsol": -2.4, "LDA": -2.6, "HSE06": -2.5, "methods_agree_on_the_sign": "yes"}, "the wurtzite phase's C33, in GPa": {"r²SCAN+rVV10": -3, "r²SCAN": -4, "PBEsol": -4, "LDA": -3, "HSE06": -4, "methods_agree_on_the_sign": "yes"}}, "r²SCAN+rVV10_structure_of_the_wurtzite_phase": {"cell_A": [[9.636, 0.0, 0.0], [0.0, 11.127, 0.0], [0.0, 0.0, 10.137]], "fractional_positions": {"Al": "0.0027 0.0009 0.9996; 0.1666 0.2469 0.9994; 0.0036 0.1607 0.2504; 0.1666 0.4016 0.2512; 0.9974 0.9972 0.4987; 0.1617 0.2483 0.5008; 0.0012 0.1560 0.7477; 0.1678 0.4099 0.7544; 0.0077 0.4973 0.0045; 0.1698 0.7573 0.9909; 0.1683 0.9272 0.2454; 0.0014 0.4979 0.5125; 0.1630 0.7560 0.5155; 0.0033 0.6706 0.7496; 0.1662 0.9228 0.7541; 0.3315 0.0024 0.0016; 0.5017 0.2516 0.0020; 0.3349 0.1720 0.2479; 0.5005 0.4087 0.2511; 0.5046 0.2460 0.4973; 0.3329 0.1633 0.7507; 0.3311 0.4936 0.0093; 0.4970 0.7532 0.9969; 0.5017 0.9257 0.2499; 0.5061 0.7557 0.5046; 0.4966 0.9201 0.7496; 0.8346 0.2449 0.0098; 0.6643 0.1636 0.2542; 0.6706 0.9975 0.5012; 0.8349 0.2398 0.4957; 0.6667 0.1554 0.7438; 0.6596 0.5034 0.0116; 0.8342 0.7548 0.9878; 0.8301 0.9281 0.2500; 0.6663 0.5042 0.4974; 0.8317 0.7512 0.5168; 0.6631 0.6766 0.7515; 0.8388 0.9174 0.7475", "La": "0.0010 0.6781 0.2546; 0.8259 0.4084 0.7543", "Sc": "0.3315 0.0015 0.4911; 0.4943 0.4102 0.7478; 0.3365 0.6728 0.2401; 0.3305 0.4956 0.4863; 0.3353 0.6645 0.7460; 0.6680 0.0003 0.9933; 0.8334 0.4091 0.2386; 0.6628 0.6797 0.2452", "N": "0.0003 0.0010 0.1892; 0.1665 0.2415 0.1880; 0.0025 0.1606 0.4384; 0.1478 0.4073 0.4377; 0.0038 0.9958 0.6873; 0.1637 0.2449 0.6925; 0.9991 0.1673 0.9392; 0.1686 0.4113 0.9428; 0.0177 0.4829 0.1854; 0.1842 0.7772 0.1714; 0.9987 0.6664 0.4840; 0.1514 0.9096 0.4331; 0.0234 0.5083 0.6979; 0.1603 0.7626 0.7020; 0.0022 0.6653 0.9464; 0.1674 0.9244 0.9407; 0.3357 0.0087 0.1966; 0.5036 0.2465 0.1908; 0.3320 0.1824 0.4357; 0.5159 0.4077 0.4390; 0.3308 0.0008 0.6969; 0.5018 0.2310 0.6841; 0.3357 0.1681 0.9418; 0.4986 0.4174 0.9551; 0.3312 0.4829 0.2018; 0.4979 0.7717 0.1805; 0.3322 0.6827 0.4551; 0.5134 0.9145 0.4375; 0.3204 0.4881 0.6880; 0.5088 0.7628 0.6907; 0.3337 0.6605 0.9571; 0.4858 0.9140 0.9365; 0.6645 0.0056 0.1984; 0.8338 0.2282 0.1946; 0.6670 0.1615 0.4409; 0.8339 0.4143 0.4635; 0.6669 0.9926 0.6947; 0.8348 0.2139 0.6776; 0.6689 0.1815 0.9323; 0.8313 0.4169 0.9893; 0.6503 0.5017 0.1951; 0.8177 0.7791 0.1688; 0.6709 0.6713 0.4507; 0.8342 0.9139 0.4431; 0.6428 0.5236 0.6808; 0.8329 0.7516 0.7037; 0.6645 0.6675 0.9426; 0.8488 0.9168 0.9315"}}, "run_times": ["one phase's search with PET-MAD, and its r²SCAN+rVV10 relaxations in our DFT code, 2 runs (96 atoms): 88 to 140 s each on 8 vCPUs (AMD EPYC).", "r²SCAN+rVV10 relaxations and responses to fields and strains, for 1 phase, in our DFT code (96 atoms): 524 s on 16 vCPUs (AMD EPYC).", "the phases relaxed again in r²SCAN, in our DFT code, with steps from PET-MAD (96 atoms): 44 s on 8 vCPUs (AMD EPYC).", "r²SCAN relaxations and responses to fields and strains, for 1 phase, in our DFT code (96 atoms): 423 s on 16 vCPUs (AMD EPYC).", "the phases relaxed again in PBEsol, in our DFT code, with steps from PET-MAD (96 atoms): 30 s on 8 vCPUs (AMD EPYC).", "PBEsol relaxations and responses to fields and strains, for 1 phase, in our DFT code (96 atoms): 369 s on 16 vCPUs (AMD EPYC).", "the phases relaxed again in LDA, in our DFT code, with steps from PET-MAD (96 atoms): 31 s on 8 vCPUs (AMD EPYC).", "LDA relaxations and responses to fields and strains, for 1 phase, in our DFT code (96 atoms): 240 s on 16 vCPUs (AMD EPYC).", "HSE06 relaxations and responses to fields and strains, for 1 phase, in our DFT code (96 atoms): 127 s on one H200."]}